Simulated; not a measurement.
{"formula": "Cs3Ag2BaCl9", "space_group": "P-3m1", "property": "band gap", "method": {"name": "HSE06, without phonons or spin–orbit coupling", "program": "dft", "known_error": "In our tests HSE06 closed several narrow gaps, of up to 0.3 eV, and an optical one of 0.75 eV. A zero can also be false where the real crystal has a lower symmetry."}, "notes": ["The calculation keeps the crystal's symmetry, so it could miss a gap that needs orbitals or charges to order, or atoms to pair."], "caution": "The crystal's structure or ground state is in some doubt; see the notes after the results.", "values": {"band_gap_eV": 0.0}, "structure": {"cell": {"a": 7.482, "c": 9.538}, "sites": [["Cs", "1a", 0, 0, 0], ["Cs", "2d", "1/3", "2/3", 0.3103], ["Ag", "2d", "1/3", "2/3", 0.8556], ["Ba", "1b", 0, 0, 0.5], ["Cl", "3e", 0.5, 0, 0], ["Cl", "6i", 0.1755, 0.8245, 0.6946]], "relaxed_in": "r²SCAN+rVV10", "starting_structure": "a calculated one from the Alexandria database"}, "ground_state": {"method": "r²SCAN+rVV10", "program": "dft", "energy_above_hull_meV_per_atom": 82, "band_gap_eV": 0.0, "magnetic_order": "none"}, "notes_on_the_results": {"notes": ["The remaining notes are on the crystal's structure and ground state.", "The ground state's Fermi level lies about 0.2 eV below a gap of about 3.9 eV, with 2 holes between them for every 15 atoms.", "By the formula's charges, there are holes on its Ag or its anions, which r²SCAN+rVV10 may spread too far. So the real crystal may have moments or a gap, as most other salts with such holes do in our calculations."]}, "run_times": {"this_property": ["HSE06 single point with band energies (15 atoms, 36 k-points, bands at 6 k-points): 75 s on 16 vCPUs (Intel Xeon).", "HSE06 single point (15 atoms, 36 k-points): 32 s on 16 vCPUs (Intel Xeon).", "Together these used 29 vCPU-minutes."]}}